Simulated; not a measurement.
{"material": "amorphous SiO₂/largely crystalline HfO₂ with an oxide layer of 75% Ge and 25% Po", "family": "dipole layers between amorphous silica and largely crystalline hafnia", "design": {"dopant": "Po", "codopant": "Ge", "share": 75}, "added_cations_1e14_per_cm2": {"Ge": 5.44, "Po": 1.81}, "method": "Learned potentials made this structure. NEP89 quenched the two films, and PET-MAD relaxed them, and then, with every mass set to 25 u, melted the middle of the stack at 5000 K, held it at 3200 K for 4.5 ps, cooled it to 1400 K in 9 ps and then to 100 K, and relaxed it. r²SCAN at 500 eV (PAW, Γ point, dipole correction) then relaxed it for up to 12 steps, towards 0.12 eV/Å. Atoms tagged 0 stayed where the potentials put them, and those tagged 2 moved as one body. The undoped stacks' and crystalline oxides' values were calculated beforehand in the DFT code, with the same PAW files. A threshold shift is the vacuum step of a blank, which is the same stack with a layer of HfO₂, less this stack's.", "check_against_measurements": "This method missed its check: for six elements, differences between mean shifts were 0.32 V off, where 0.25 was allowed and predicting no change gives 0.44. That supports a large change's direction, and not its size. The other quantities are unchecked. No measured shift was compared for Ge. No measured shift was compared for Po.", "limits": "There is no silicon channel, gate metal or fixed charge, and the layer was put at the interface by hand. The potentials have no explicit long-range electrostatics. PET-MAD's energies favour large dipoles more than r²SCAN's do, so it probably exaggerates differences between layers. The slab's free faces can set its gap. The melt's height is fixed by an assumed volume for each oxide, which the added thickness mostly repeats.", "note": "This is one small glass. Its step scatters from glass to glass by 0.6 to 1.2 V, depending on the layer, so only the mean of many is a prediction. A state's shares are as the DFT code divides it among the atoms, and another division would give other shares.", "zero_of_the_shifts": "The blank only adds HfO₂ to HfO₂, which should shift nothing, yet its vacuum step lies 0.26 ± 0.05 V from that of the stack with no layer, for an unknown cause. So the zero of these shifts is unsure by about that much, and those from the blank were mostly more negative than the measured ones.", "threshold_shift_of_all_cells_V": {"mean": -0.609, "standard_error": 0.074, "cells": 126, "mean_from_the_stack_with_no_layer": -0.348}, "r2SCAN": {"vacuum_step_hafnia_less_silica_eV": -0.009, "slab_gap_eV": 3.25, "highest_filled_state_shares": {"O": 0.95, "Si": 0.0, "Hf": 0.05, "Ge": 0.0, "Po": 0.0}, "lowest_empty_state_shares": {"O": 0.47, "Si": 0.01, "Hf": 0.02, "Ge": 0.01, "Po": 0.49}, "threshold_shift_V": -1.413, "largest_force_left_eV_per_angstrom": 0.035, "dopants": {"Ge": {"effective_coordination_number": 3.96, "oxygen_bond_angstrom": 1.748, "share_of_its_oxygens_on_Si": 0.36, "share_of_its_oxygens_on_Hf": 0.55}, "Po": {"effective_coordination_number": 3.11, "oxygen_bond_angstrom": 2.019, "share_of_its_oxygens_on_Si": 0.4, "share_of_its_oxygens_on_Hf": 0.4}}, "Si_O_Si_bridges": 41, "oxygens_on_one_Si": 14, "O_O_bonds": 0}, "structure_from_the_learned_potentials": {"cell_angstrom": [10.5, 10.5, 29.0], "elements": "O O Si O O O O O O Si Si O Si Si Si O O O Si O O O Si O O O Si Si O O Si O O O Si O Si O O Si O O O O O Si O Si O Si Si O O Si Si Si O O O O O Si O O O O Si Si O O O O Hf Hf O Hf O O Hf O Hf O O Hf Hf O Hf O Hf O O O O O O Hf O O O O O Hf O Hf O O Hf Hf O O Hf O O O O O O O O O Hf O O O O Hf O O Hf Hf Hf O O Hf O Hf Hf O O O O O Hf O Ge Ge O O O O Ge Ge O O O O O Po Ge Po O O O Ge O O O O", "tags": "100001000111110101000100000111101001000111011101100111001001000100101010111212121111222121222211111122111121212122212122121122121111222222221122111111111111111111111111", "positions_angstrom": [[5.316, 4.428, 10.108], [2.27, 1.735, 8.317], [4.449, 5.534, 6.119], [8.019, 7.15, 5.127], [8.524, 3.012, 6.351], [1.23, 3.827, 10.136], [5.318, 6.712, 5.379], [0.569, 9.319, 8.567], [6.514, 10.289, 7.617], [3.186, 0.856, 9.364], [3.09, 6.33, 11.944], [5.971, 8.56, 9.797], [0.81, 0.962, 15.949], [1.937, 1.224, 13.273], [6.81, 8.898, 8.435], [9.22, 5.742, 13.114], [5.598, 1.404, 5.754], [8.349, 9.051, 9.056], [6.651, 0.181, 6.019], [6.735, 7.722, 7.325], [9.37, 0.597, 7.77], [3.486, 1.273, 12.851], [8.494, 4.187, 7.464], [1.124, 5.967, 8.242], [9.398, 8.479, 6.818], [2.342, 7.92, 7.096], [1.857, 1.486, 6.729], [8.921, 2.817, 9.877], [2.185, 1.179, 10.607], [1.077, 2.386, 12.434], [6.127, 1.502, 10.6], [7.057, 4.287, 8.164], [4.631, 6.614, 11.41], [2.818, 5.676, 6.025], [5.484, 4.293, 8.509], [8.703, 0.773, 12.91], [4.62, 2.615, 6.252], [8.17, 0.663, 5.582], [8.886, 5.684, 7.048], [6.381, 9.081, 11.322], [1.817, 1.62, 14.832], [7.286, 6.051, 10.819], [1.88, 10.378, 6.497], [5.222, 9.03, 12.457], [10.103, 1.758, 10.292], [1.038, 5.439, 9.791], [4.791, 5.529, 7.715], [1.061, 2.348, 10.785], [4.716, 1.213, 9.797], [1.972, 9.331, 7.731], [1.638, 6.504, 6.776], [7.395, 2.202, 9.786], [4.481, 1.689, 18.345], [5.811, 5.505, 11.261], [9.27, 1.555, 6.447], [6.573, 7.714, 5.705], [10.121, 6.048, 10.358], [0.367, 1.914, 6.17], [4.869, 4.063, 5.52], [4.71, 3.086, 14.355], [4.868, 2.918, 7.853], [9.285, 6.987, 6.165], [3.149, 9.836, 8.723], [5.752, 2.21, 12.012], [9.59, 3.572, 8.492], [6.321, 9.27, 5.232], [4.922, 1.821, 13.358], [9.541, 9.507, 8.074], [1.161, 10.31, 13.007], [3.066, 2.214, 5.932], [2.264, 6.108, 10.576], [0.346, 6.641, 5.774], [5.2, 7.651, 19.638], [8.603, 6.759, 19.354], [9.913, 8.435, 13.625], [3.159, 0.699, 22.336], [7.403, 2.562, 14.544], [8.409, 9.791, 21.857], [1.531, 8.209, 20.085], [6.658, 7.386, 23.87], [1.367, 1.154, 19.3], [7.376, 6.544, 15.422], [10.316, 5.807, 20.224], [5.935, 4.695, 18.597], [10.159, 5.947, 22.347], [3.155, 4.572, 23.821], [8.412, 3.282, 23.444], [4.603, 5.959, 15.131], [4.91, 8.534, 23.441], [6.749, 0.496, 20.063], [1.41, 7.063, 22.055], [4.908, 1.817, 22.05], [4.91, 7.065, 22.052], [3.157, 9.823, 23.804], [3.258, 7.116, 20.284], [8.558, 9.99, 19.56], [9.368, 9.897, 17.796], [0.558, 7.336, 15.577], [6.594, 0.384, 17.326], [7.28, 8.366, 19.478], [10.158, 7.385, 23.87], [3.159, 5.946, 22.347], [1.405, 7.022, 18.449], [1.484, 5.022, 19.262], [0.926, 9.834, 15.897], [10.12, 0.755, 20.207], [6.658, 5.949, 22.344], [4.099, 2.796, 19.966], [10.163, 2.132, 23.864], [1.574, 9.642, 18.759], [8.409, 8.536, 23.442], [1.112, 1.548, 17.387], [8.414, 4.541, 21.864], [1.413, 1.816, 22.045], [1.405, 9.788, 21.857], [8.483, 2.561, 17.368], [6.661, 9.828, 23.813], [0.315, 4.331, 17.916], [4.914, 9.789, 21.858], [10.164, 4.575, 23.821], [9.262, 6.487, 14.992], [3.159, 2.129, 23.87], [6.569, 6.096, 20.145], [5.55, 0.632, 14.291], [4.905, 4.539, 21.865], [4.908, 3.282, 23.445], [5.958, 3.798, 16.849], [6.66, 4.575, 23.815], [0.221, 8.487, 17.401], [1.487, 8.585, 14.213], [6.828, 2.134, 16.419], [3.864, 4.667, 19.087], [8.408, 7.066, 22.053], [10.161, 0.697, 22.337], [6.659, 2.135, 23.866], [1.409, 8.532, 23.442], [6.659, 0.7, 22.338], [3.162, 7.383, 23.873], [10.158, 9.826, 23.812], [8.41, 1.816, 22.05], [5.485, 6.763, 17.731], [1.983, 3.081, 19.613], [1.412, 3.281, 23.443], [1.409, 4.537, 21.862], [4.928, 9.468, 14.159], [4.676, 4.76, 13.876], [5.735, 8.613, 15.434], [9.82, 1.361, 15.381], [3.274, 9.362, 14.57], [9.946, 8.35, 19.87], [8.847, 5.536, 11.451], [9.206, 4.133, 17.317], [6.794, 0.104, 10.985], [2.336, 7.429, 12.822], [7.757, 8.489, 11.968], [9.423, 4.573, 15.603], [6.03, 3.213, 19.786], [9.243, 2.57, 13.865], [5.798, 6.959, 15.982], [9.515, 9.634, 12.061], [8.85, 3.784, 11.192], [3.121, 0.907, 20.321], [8.065, 5.016, 18.339], [5.552, 0.352, 18.72], [6.029, 4.896, 12.75], [3.246, 4.968, 12.861], [4.698, 9.35, 18.881], [9.219, 7.125, 17.448]]}, "structure_after_r2SCAN": {"cell_angstrom": [10.5, 10.5, 29.0], "elements": "O O Si O O O O O O Si Si O Si Si Si O O O Si O O O Si O O O Si Si O O Si O O O Si O Si O O Si O O O O O Si O Si O Si Si O O Si Si Si O O O O O Si O O O O Si Si O O O O Hf Hf O Hf O O Hf O Hf O O Hf Hf O Hf O Hf O O O O O O Hf O O O O O Hf O Hf O O Hf Hf O O Hf O O O O O O O O O Hf O O O O Hf O O Hf Hf Hf O O Hf O Hf Hf O O O O O Hf O Ge Ge O O O O Ge Ge O O O O O Po Ge Po O O O Ge O O O O", "tags": "100001000111110101000100000111101001000111011101100111001001000100101010111212121111222121222211111122111121212122212122121122121111222222221122111111111111111111111111", "positions_angstrom": [[5.353, 4.417, 10.106], [2.27, 1.735, 8.317], [4.449, 5.534, 6.119], [8.019, 7.15, 5.127], [8.524, 3.012, 6.351], [1.264, 3.813, 10.083], [5.318, 6.712, 5.379], [0.569, 9.319, 8.567], [6.514, 10.289, 7.617], [3.208, 0.854, 9.359], [3.225, 6.352, 11.826], [5.967, 8.558, 9.778], [0.954, 0.928, 15.802], [2.021, 1.215, 13.144], [6.81, 8.898, 8.435], [9.332, 5.688, 13.094], [5.598, 1.404, 5.754], [8.351, 9.046, 9.047], [6.651, 0.181, 6.019], [6.735, 7.722, 7.325], [9.37, 0.597, 7.77], [3.574, 1.271, 12.722], [8.494, 4.187, 7.464], [1.124, 5.967, 8.242], [9.398, 8.479, 6.818], [2.342, 7.92, 7.096], [1.857, 1.486, 6.729], [8.944, 2.807, 9.868], [2.198, 1.171, 10.583], [1.124, 2.406, 12.386], [6.169, 1.492, 10.571], [7.057, 4.287, 8.164], [4.779, 6.645, 11.349], [2.818, 5.676, 6.025], [5.484, 4.293, 8.509], [8.803, 0.765, 12.872], [4.62, 2.615, 6.252], [8.17, 0.663, 5.582], [8.886, 5.684, 7.048], [6.409, 9.088, 11.294], [1.975, 1.582, 14.707], [7.394, 6.016, 10.749], [1.88, 10.378, 6.497], [5.248, 9.109, 12.413], [10.131, 1.745, 10.255], [1.117, 5.43, 9.785], [4.791, 5.529, 7.715], [1.08, 2.348, 10.748], [4.74, 1.209, 9.782], [1.972, 9.331, 7.731], [1.638, 6.504, 6.776], [7.421, 2.206, 9.747], [4.947, 1.654, 17.938], [5.924, 5.5, 11.224], [9.27, 1.555, 6.447], [6.573, 7.714, 5.705], [10.241, 6.054, 10.401], [0.367, 1.914, 6.17], [4.869, 4.063, 5.52], [4.712, 3.12, 14.277], [4.868, 2.918, 7.853], [9.285, 6.987, 6.165], [3.149, 9.836, 8.723], [5.845, 2.2, 11.988], [9.59, 3.572, 8.492], [6.321, 9.27, 5.232], [4.966, 1.843, 13.314], [9.541, 9.507, 8.074], [1.254, 10.305, 12.861], [3.066, 2.214, 5.932], [2.434, 6.042, 10.452], [0.346, 6.641, 5.774], [5.524, 7.689, 19.53], [8.875, 6.685, 19.135], [9.979, 8.438, 13.572], [3.504, 0.551, 22.04], [7.446, 2.492, 14.515], [8.754, 9.643, 21.561], [1.863, 8.056, 19.801], [7.002, 7.238, 23.574], [1.708, 1.012, 19.088], [7.508, 6.492, 15.275], [10.595, 5.702, 19.952], [6.166, 4.736, 18.362], [10.503, 5.798, 22.051], [3.5, 4.424, 23.524], [8.757, 3.134, 23.147], [4.704, 6.054, 15.009], [5.255, 8.386, 23.145], [7.024, 0.419, 19.826], [1.755, 6.915, 21.758], [5.252, 1.669, 21.754], [5.254, 6.917, 21.756], [3.502, 9.675, 23.508], [3.607, 7.084, 20.031], [8.841, 9.954, 19.244], [9.638, 9.82, 17.496], [0.815, 7.263, 15.38], [6.969, 0.214, 17.136], [7.596, 8.319, 19.223], [10.502, 7.237, 23.574], [3.504, 5.798, 22.051], [1.698, 6.836, 18.21], [1.719, 4.838, 19.01], [1.06, 9.806, 15.701], [10.442, 0.625, 19.932], [7.003, 5.801, 22.048], [4.456, 2.712, 19.685], [10.508, 1.984, 23.567], [1.908, 9.509, 18.494], [8.754, 8.388, 23.146], [1.334, 1.462, 17.236], [8.759, 4.393, 21.568], [1.758, 1.668, 21.749], [1.749, 9.64, 21.56], [8.495, 2.452, 17.231], [7.006, 9.68, 23.517], [0.489, 4.099, 17.739], [5.259, 9.641, 21.562], [10.508, 4.427, 23.525], [9.43, 6.433, 15.016], [3.504, 1.981, 23.574], [6.886, 6.064, 19.913], [5.552, 0.68, 14.308], [5.249, 4.391, 21.568], [5.253, 3.134, 23.149], [6.12, 3.922, 16.599], [7.004, 4.427, 23.519], [0.487, 8.409, 17.199], [1.607, 8.575, 14.045], [6.759, 2.083, 16.362], [4.126, 4.596, 18.898], [8.752, 6.917, 21.756], [10.506, 0.549, 22.041], [7.004, 1.987, 23.57], [1.754, 8.384, 23.145], [7.004, 0.552, 22.042], [3.506, 7.235, 23.577], [10.503, 9.678, 23.516], [8.755, 1.668, 21.754], [5.707, 6.779, 17.596], [2.337, 2.934, 19.323], [1.756, 3.133, 23.147], [1.754, 4.389, 21.566], [5.017, 9.488, 14.134], [4.768, 4.796, 13.822], [5.941, 8.635, 15.313], [9.983, 1.425, 15.294], [3.379, 9.304, 14.539], [10.253, 8.259, 19.478], [8.936, 5.52, 11.448], [9.361, 3.938, 17.18], [6.854, 0.094, 10.907], [2.439, 7.502, 12.589], [7.775, 8.484, 11.934], [9.562, 4.455, 15.478], [6.348, 3.17, 19.448], [9.265, 2.594, 13.851], [5.966, 6.977, 15.855], [9.522, 9.615, 12.04], [8.903, 3.769, 11.174], [3.544, 0.81, 19.997], [8.311, 4.975, 18.132], [5.86, 0.22, 18.467], [6.138, 4.892, 12.709], [3.355, 5.026, 12.786], [4.93, 9.285, 18.626], [9.462, 7.035, 17.15]]}, "run_times": ["melt and quench of 2 cells with the learned potential PET-MAD, 64 runs (168 atoms): 3,401 to 5,595 s each on 4 vCPUs (AMD EPYC, Intel Xeon).", "r²SCAN relaxation, 128 runs (168 atoms): 415 to 2,333 s each on 16 vCPUs (AMD EPYC, Intel Xeon).", "HSE06 single point, 4 runs (168 atoms): 967 to 1,011 s each on 16 vCPUs (AMD EPYC)."]}